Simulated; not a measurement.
{"formula": "Tl2PuTeSe4", "space_group": "P2/m", "property": "band gap", "method": {"name": "HSE06, without phonons or spin–orbit coupling", "program": "dft", "known_error": "In our tests HSE06 left no gap in two magnets that are measured to have one of about 1 eV or more."}, "notes": ["The calculation keeps the crystal's symmetry, so it could miss a gap that needs orbitals or charges to order, or atoms to pair.", "The remaining notes are on the crystal's structure and ground state.", "A partly filled 5f shell has several states in r²SCAN, and a calculation can end in one that is up to 0.1 eV per atom above the lowest, with another gap and another ranking of the magnetic orders.", "r²SCAN puts the filled 5f levels of plutonium too high and the empty ones too low, which can close a gap, and then makes its magnetic order unreliable.", "r²SCAN+rVV10 can give a metal moments that are too large, or that the real one lacks, and can choose the wrong order."], "caution": "The crystal's structure or ground state is in some doubt; see the notes after the results.", "structure": {"cell": {"a": 7.841, "b": 4.071, "c": 8.554, "beta": 114.69}, "sites": [["Tl", "1a", 0, 0, 0], ["Tl", "1h", 0.5, 0.5, 0.5], ["Pu", "1c", 0, 0, 0.5], ["Te", "1e", 0.5, 0.5, 0], ["Se", "2m", 0.3955, 0, 0.7459], ["Se", "2n", 0.0645, 0.5, 0.3079]], "relaxed_in": "r²SCAN+rVV10", "starting_structure": "a calculated one from the Alexandria database"}, "values": {"band_gap_eV": 0.0}, "ground_state": {"method": "r²SCAN+rVV10", "program": "dft", "energy_above_hull_meV_per_atom": 98, "band_gap_eV": 0.0, "band_gap_with_spin_orbit_eV": 0.0, "magnetic_order": "ferromagnetic", "kind_of_order_is_decided_in_this_method": false}, "notes_on_the_results": {"notes": ["Neither spin has a gap at the Fermi level in HSE06.", "The remaining notes are on the crystal's structure and ground state.", "The ground state's moments on plutonium are the spins alone, without the orbital moments that spin–orbit coupling brings. The real moments on plutonium, and their order, may be quite different, or they may vanish.", "The magnetic order is undecided, since the lowest states are too close to rank with confidence.", "The magnetic order is in doubt, since the runs that ranked the orders may have filled the orbitals differently."]}, "run_times": {"this_property": ["HSE06 single point with band energies, 4 runs (8 atoms, 72 k-points, bands at 8 k-points, spin-polarised): 10 to 19 min each on 16 vCPUs, summing to 64 min.", "PBEsol+U single point, 3 runs (8 atoms, 12 k-points, spin-polarised): 28 to 52 s each on 4 vCPUs (Intel Xeon), summing to 1.8 min.", "PBEsol+U search for the lowest filling of the orbitals (8 atoms, 12 k-points, spin-polarised, light settings): 3.4 min on 4 vCPUs (Intel Xeon).", "Together these used 17 vCPU-hours."]}}